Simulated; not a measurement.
{"material": "amorphous SiO₂/largely crystalline HfO₂ with an oxide layer of 50% Li and 50% Lu", "family": "dipole layers between amorphous silica and largely crystalline hafnia", "design": {"dopant": "Li", "codopant": "Lu", "share": 50}, "added_cations_1e14_per_cm2": {"Li": 3.63, "Lu": 3.63}, "method": "Learned potentials made this structure. NEP89 quenched the two films, and PET-MAD relaxed them, and then, with every mass set to 25 u, melted the middle of the stack at 5000 K, held it at 3200 K for 4.5 ps, cooled it to 1400 K in 9 ps and then to 100 K, and relaxed it. r²SCAN at 500 eV (PAW, Γ point, dipole correction) then relaxed it for up to 12 steps, towards 0.12 eV/Å. Atoms tagged 0 stayed where the potentials put them, and those tagged 2 moved as one body. The undoped stacks' and crystalline oxides' values were calculated beforehand in the DFT code, with the same PAW files. A threshold shift is the vacuum step of a blank, which is the same stack with a layer of HfO₂, less this stack's.", "check_against_measurements": "This method missed its check: for six elements, differences between mean shifts were 0.32 V off, where 0.25 was allowed and predicting no change gives 0.44. That supports a large change's direction, and not its size. The other quantities are unchecked. No measured shift was compared for Li. No measured shift was compared for Lu.", "limits": "There is no silicon channel, gate metal or fixed charge, and the layer was put at the interface by hand. The potentials have no explicit long-range electrostatics. PET-MAD's energies favour large dipoles more than r²SCAN's do, so it probably exaggerates differences between layers. The slab's free faces can set its gap. The melt's height is fixed by an assumed volume for each oxide, which the added thickness mostly repeats.", "note": "This is one small glass. Its step scatters from glass to glass by 0.6 to 1.2 V, depending on the layer, so only the mean of many is a prediction. A state's shares are as the DFT code divides it among the atoms, and another division would give other shares.", "zero_of_the_shifts": "The blank only adds HfO₂ to HfO₂, which should shift nothing, yet its vacuum step lies 0.26 ± 0.05 V from that of the stack with no layer, for an unknown cause. So the zero of these shifts is unsure by about that much, and those from the blank were mostly more negative than the measured ones.", "threshold_shift_of_all_cells_V": {"mean": -0.632, "standard_error": 0.084, "cells": 128, "mean_from_the_stack_with_no_layer": -0.367}, "r2SCAN": {"vacuum_step_hafnia_less_silica_eV": -0.785, "slab_gap_eV": 4.296, "highest_filled_state_shares": {"Si": 0.03, "O": 0.84, "Hf": 0.0, "Li": 0.02, "Lu": 0.1}, "lowest_empty_state_shares": {"Si": 0.0, "O": 0.4, "Hf": 0.59, "Li": 0.0, "Lu": 0.0}, "threshold_shift_V": -1.19, "largest_force_left_eV_per_angstrom": 0.096, "dopants": {"Li": {"effective_coordination_number": 2.32, "oxygen_bond_angstrom": 1.872, "share_of_its_oxygens_on_Si": 1.0, "share_of_its_oxygens_on_Hf": 0.12}, "Lu": {"effective_coordination_number": 5.22, "oxygen_bond_angstrom": 2.208, "share_of_its_oxygens_on_Si": 0.63, "share_of_its_oxygens_on_Hf": 0.53}}, "Si_O_Si_bridges": 41, "oxygens_on_one_Si": 14, "O_O_bonds": 0}, "structure_from_the_learned_potentials": {"cell_angstrom": [10.5, 10.5, 28.0], "elements": "Si Si O O O Si O Si Si O O Si O O Si O O O O O O Si O O Si Si Si Si O O O Si O O O O Si O Si O O O O O Si O O O Si O O Si O Si O O Si O O O Si O Si O O O O O Si O Si O O O O Hf O Hf O Hf O O Hf O Hf Hf O O Hf O O O Hf O Hf O Hf O O O Hf O Hf O Hf Hf O Hf O O O O O O O O O O O O Hf O O O O Hf Hf O O Hf O O O Hf Hf Hf O Hf O O Hf O O O O Li Lu O O Lu Lu Li Li O O O O Lu Li O", "tags": "0110110001000111101101101011110110011101111111001001001110100000110001002121111122221222211212122111112211122121112121212212121212222122211122111111111111111111", "positions_angstrom": [[5.265, 9.789, 6.069], [7.453, 5.865, 9.11], [2.429, 6.211, 12.512], [4.364, 3.748, 6.474], [8.488, 5.312, 10.204], [1.273, 6.968, 11.769], [2.082, 4.79, 7.125], [4.171, 7.804, 8.083], [0.012, 1.104, 6.796], [2.858, 10.107, 11.998], [4.382, 6.175, 7.802], [0.307, 8.926, 5.804], [2.952, 1.602, 7.279], [6.576, 5.556, 14.801], [9.376, 9.946, 10.444], [8.642, 4.304, 13.201], [4.171, 5.765, 14.799], [5.263, 8.869, 7.447], [9.948, 3.404, 11.088], [8.516, 0.6, 9.778], [6.665, 4.502, 8.595], [1.916, 9.785, 10.721], [1.808, 2.922, 9.024], [0.81, 10.486, 5.908], [9.035, 0.118, 13.337], [8.231, 9.89, 6.041], [0.185, 8.292, 14.41], [5.542, 8.011, 10.612], [2.335, 1.195, 14.004], [0.42, 10.382, 10.792], [0.596, 0.721, 8.294], [5.271, 4.627, 14.473], [0.677, 3.668, 13.568], [3.448, 6.298, 5.433], [4.139, 8.991, 5.143], [6.148, 9.5, 10.717], [3.351, 0.909, 12.796], [3.678, 2.192, 11.817], [2.056, 1.378, 8.612], [1.725, 8.179, 10.736], [9.308, 8.506, 9.598], [0.259, 7.615, 12.932], [6.488, 6.955, 9.761], [5.114, 4.116, 12.944], [10.014, 4.788, 10.181], [4.463, 4.211, 10.273], [1.498, 8.148, 5.014], [10.365, 4.466, 8.601], [9.827, 3.34, 12.75], [6.758, 9.815, 5.383], [2.825, 8.132, 7.224], [5.708, 3.542, 9.442], [8.307, 6.558, 7.894], [2.994, 7.885, 5.616], [4.186, 8.03, 9.658], [2.681, 0.221, 9.572], [4.823, 3.308, 11.612], [8.932, 0.849, 6.433], [8.81, 9.72, 11.982], [9.318, 9.075, 5.115], [3.603, 5.219, 6.694], [0.397, 2.699, 6.686], [4.455, 2.186, 7.081], [5.073, 0.924, 6.244], [6.264, 2.806, 10.845], [0.449, 5.909, 10.821], [5.297, 2.321, 8.48], [10.45, 8.149, 7.223], [1.056, 3.74, 7.794], [5.322, 7.607, 12.136], [9.045, 8.014, 8.052], [8.076, 9.159, 7.474], [2.135, 5.635, 22.927], [5.606, 10.179, 19.257], [9.131, 5.635, 22.923], [8.914, 8.472, 17.189], [9.22, 1.643, 19.109], [3.763, 6.15, 18.819], [7.731, 9.974, 17.107], [7.507, 0.415, 18.819], [9.124, 2.826, 22.983], [2.13, 0.384, 22.933], [0.382, 1.676, 22.561], [0.386, 0.423, 20.977], [9.115, 3.128, 17.697], [9.138, 9.514, 21.463], [9.136, 0.386, 22.935], [0.381, 3.149, 21.175], [3.883, 6.925, 22.559], [0.374, 1.846, 17.243], [5.451, 8.58, 14.749], [5.633, 8.075, 22.986], [7.322, 5.97, 18.814], [5.628, 0.384, 22.919], [2.183, 8.625, 17.08], [7.391, 0.418, 20.977], [2.134, 4.262, 21.456], [9.091, 4.507, 19.335], [2.137, 4.647, 19.393], [2.11, 1.731, 19.073], [5.724, 3.502, 17.527], [4.333, 2.034, 17.706], [9.128, 4.26, 21.457], [7.369, 5.671, 20.977], [0.327, 5.789, 18.931], [3.752, 0.44, 18.842], [1.827, 7.057, 18.441], [5.626, 4.264, 21.46], [2.135, 2.827, 22.984], [9.212, 6.987, 18.588], [2.133, 8.077, 22.985], [1.589, 8.229, 15.223], [2.166, 9.657, 19.23], [0.283, 9.455, 17.306], [7.388, 8.395, 21.174], [0.426, 4.441, 17.475], [5.628, 5.633, 22.938], [9.265, 3.248, 15.701], [3.871, 0.416, 20.972], [7.519, 4.638, 17.223], [5.634, 9.506, 21.456], [5.626, 2.825, 22.984], [9.122, 9.63, 19.302], [3.884, 8.391, 21.166], [7.217, 7.231, 16.99], [3.878, 1.675, 22.553], [2.163, 3.282, 17.775], [3.88, 3.139, 21.158], [5.862, 4.35, 19.323], [7.382, 6.924, 22.561], [0.386, 8.395, 21.164], [0.388, 5.672, 20.972], [7.376, 3.145, 21.164], [0.364, 0.453, 18.793], [0.386, 6.928, 22.555], [2.135, 9.513, 21.458], [3.887, 5.668, 20.975], [5.471, 7.141, 15.896], [7.169, 2.128, 17.769], [3.926, 7.504, 17.153], [7.379, 1.678, 22.555], [9.138, 8.075, 22.987], [2.423, 2.893, 15.858], [3.9, 4.656, 17.533], [4.746, 0.627, 13.575], [6.904, 10.347, 9.281], [6.109, 9.566, 13.001], [9.62, 1.676, 13.096], [10.226, 9.899, 14.249], [8.617, 5.178, 15.089], [0.59, 2.075, 15.042], [8.248, 2.192, 10.608], [3.985, 6.864, 13.123], [9.552, 7.502, 15.356], [5.59, 6.878, 19.082], [3.289, 10.306, 16.896], [7.627, 0.101, 14.033], [3.95, 1.427, 15.526], [2.14, 4.881, 13.739], [5.301, 3.302, 15.435]]}, "structure_after_r2SCAN": {"cell_angstrom": [10.5, 10.5, 28.0], "elements": "Si Si O O O Si O Si Si O O Si O O Si O O O O O O Si O O Si Si Si Si O O O Si O O O O Si O Si O O O O O Si O O O Si O O Si O Si O O Si O O O Si O Si O O O O O Si O Si O O O O Hf O Hf O Hf O O Hf O Hf Hf O O Hf O O O Hf O Hf O Hf O O O Hf O Hf O Hf Hf O Hf O O O O O O O O O O O O Hf O O O O Hf Hf O O Hf O O O Hf Hf Hf O Hf O O Hf O O O O Li Lu O O Lu Lu Li Li O O O O Lu Li O", "tags": "0110110001000111101101101011110110011101111111001001001110100000110001002121111122221222211212122111112211122121112121212212121212222122211122111111111111111111", "positions_angstrom": [[5.265, 9.789, 6.069], [7.486, 5.841, 9.116], [2.612, 6.175, 12.388], [4.364, 3.748, 6.474], [8.52, 5.275, 10.211], [1.418, 6.922, 11.691], [2.082, 4.79, 7.125], [4.171, 7.804, 8.083], [0.012, 1.104, 6.796], [2.96, 9.971, 11.931], [4.382, 6.175, 7.802], [0.307, 8.926, 5.804], [2.952, 1.602, 7.279], [6.86, 5.408, 14.729], [9.428, 9.897, 10.476], [8.979, 4.276, 13.219], [4.448, 5.674, 14.774], [5.263, 8.869, 7.447], [10.057, 3.352, 11.048], [8.587, 0.577, 9.836], [6.665, 4.502, 8.595], [1.978, 9.716, 10.67], [1.815, 2.922, 9.021], [0.81, 10.486, 5.908], [9.243, 0.088, 13.37], [8.231, 9.89, 6.041], [0.49, 8.249, 14.364], [5.594, 7.99, 10.6], [2.633, 0.985, 14.003], [0.48, 10.298, 10.818], [0.596, 0.721, 8.294], [5.521, 4.514, 14.444], [1.017, 3.513, 13.426], [3.448, 6.298, 5.433], [4.139, 8.991, 5.143], [6.272, 9.45, 10.678], [3.574, 0.711, 12.737], [3.835, 2.029, 11.787], [2.056, 1.378, 8.612], [1.781, 8.111, 10.605], [9.314, 8.482, 9.603], [0.474, 7.607, 12.876], [6.506, 6.909, 9.757], [5.244, 3.972, 12.941], [10.056, 4.763, 10.189], [4.509, 4.132, 10.315], [1.498, 8.148, 5.014], [10.365, 4.466, 8.601], [10.095, 3.259, 12.714], [6.758, 9.815, 5.383], [2.825, 8.132, 7.224], [5.747, 3.517, 9.442], [8.307, 6.558, 7.894], [2.994, 7.885, 5.616], [4.231, 8.043, 9.656], [2.694, 0.206, 9.541], [4.935, 3.188, 11.603], [8.932, 0.849, 6.433], [8.88, 9.663, 12.037], [9.318, 9.075, 5.115], [3.603, 5.219, 6.694], [0.397, 2.699, 6.686], [4.455, 2.186, 7.081], [5.073, 0.924, 6.244], [6.373, 2.753, 10.798], [0.508, 5.865, 10.825], [5.297, 2.321, 8.48], [10.45, 8.149, 7.223], [1.056, 3.74, 7.794], [5.423, 7.583, 12.126], [9.045, 8.014, 8.052], [8.076, 9.159, 7.474], [2.533, 5.461, 22.853], [5.992, 10.011, 19.194], [9.529, 5.461, 22.849], [9.296, 8.328, 17.193], [9.611, 1.469, 19.045], [4.125, 6.005, 18.741], [8.079, 9.797, 17.061], [7.882, 0.259, 18.751], [9.522, 2.652, 22.909], [2.528, 0.211, 22.859], [0.78, 1.503, 22.487], [0.784, 0.249, 20.903], [9.496, 2.957, 17.64], [9.535, 9.34, 21.389], [9.534, 0.212, 22.86], [0.779, 2.976, 21.1], [4.281, 6.751, 22.485], [0.754, 1.692, 17.178], [5.878, 8.457, 14.734], [6.03, 7.901, 22.912], [7.708, 5.789, 18.748], [6.026, 0.211, 22.845], [2.553, 8.482, 16.997], [7.788, 0.244, 20.903], [2.532, 4.089, 21.382], [9.486, 4.318, 19.26], [2.529, 4.49, 19.32], [2.498, 1.564, 19.005], [6.109, 3.338, 17.454], [4.711, 1.878, 17.648], [9.526, 4.086, 21.383], [7.767, 5.497, 20.903], [0.714, 5.62, 18.863], [4.144, 0.271, 18.764], [2.176, 6.899, 18.34], [6.024, 4.091, 21.386], [2.533, 2.653, 22.91], [9.591, 6.806, 18.55], [2.531, 7.903, 22.911], [1.928, 8.178, 15.114], [2.566, 9.482, 19.145], [0.659, 9.312, 17.245], [7.785, 8.222, 21.1], [0.824, 4.285, 17.405], [6.026, 5.459, 22.864], [9.657, 3.161, 15.647], [4.269, 0.242, 20.898], [7.893, 4.468, 17.145], [6.032, 9.332, 21.382], [6.023, 2.651, 22.91], [9.5, 9.455, 19.225], [4.282, 8.218, 21.092], [7.638, 7.032, 16.895], [4.276, 1.502, 22.479], [2.558, 3.123, 17.71], [4.278, 2.965, 21.084], [6.27, 4.159, 19.255], [7.78, 6.75, 22.487], [0.784, 8.222, 21.09], [0.785, 5.498, 20.898], [7.773, 2.971, 21.09], [0.754, 0.298, 18.722], [0.784, 6.755, 22.481], [2.532, 9.339, 21.384], [4.285, 5.494, 20.901], [5.849, 7.007, 15.858], [7.552, 1.964, 17.711], [4.291, 7.374, 17.099], [7.776, 1.505, 22.481], [9.536, 7.901, 22.912], [2.793, 2.752, 15.787], [4.296, 4.508, 17.478], [5.003, 0.432, 13.448], [6.986, 10.355, 9.275], [6.469, 9.447, 12.951], [9.852, 1.606, 13.05], [10.472, 9.845, 14.217], [8.92, 5.113, 15.124], [0.937, 1.966, 14.98], [8.351, 2.195, 10.62], [4.109, 6.859, 13.161], [9.912, 7.424, 15.328], [5.975, 6.695, 18.968], [3.671, 10.154, 16.817], [7.856, 0.126, 14.1], [4.311, 1.269, 15.451], [2.424, 4.78, 13.558], [5.625, 3.175, 15.381]]}, "run_times": ["melt and quench of 2 cells with the learned potential PET-MAD, 64 runs (160 atoms): 1,886 to 5,383 s each on 4 vCPUs (AMD EPYC, Intel Xeon).", "r²SCAN relaxation, 128 runs (160 atoms): 102 to 1,441 s each on 16 vCPUs (AMD EPYC, Intel Xeon).", "HSE06 single point, 4 runs (160 atoms): 375 to 519 s each on 16 vCPUs (AMD EPYC)."]}